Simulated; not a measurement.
{"material": "ZrO2 with Mg on 3.12% of the cation sites and compensating vacancies on 1.56% of the O sites, as a (111) film at -3% biaxial strain", "wanted": "its permittivity, stiffness and piezoelectric constants", "series": ["Fluorite oxides with 1 Mg on cation sites and 1 anion vacancy, in a cell of 32 formula units, as a (111) film at -3% strain: the host changes", "ZrO2 with 1 X on cation sites and 1 anion vacancy, in a cell of 32 formula units, as a (111) film at -3% strain: the element X changes", "ZrO2 with 1 Mg on cation sites and 1 anion vacancy, in a cell of 32 formula units, as a (111) film: the strain changes"], "method": "Plane-wave PAW DFT in our DFT code, at 0 K, in a neutral periodic cell of 32 formula units, Zr31MgO63, with a smooth cutoff centred at 570 eV (510 in HSE06). Structures were searched with the learned potential PET-MAD, and relaxed on the forces of r²SCAN+rVV10. The cations are in one fixed quasi-random arrangement. Vacancies and guest anions are on the lowest sites that a search of each stress-free phase found. The search for the tetragonal phase leans against forms in which Hf and Zr lose their eighth bond, so such a form can lie lower. The film is a bulk cell with no surfaces, whose plane is held at this strain from the same composition's stress-free polar phase (positive is tensile). It can stretch and shear out of that plane. The other phases are clamped to that plane, each in the lowest of the orientations that fit it best. One that wasn't found may last in an orientation that fits less well. Values in r²SCAN, PBEsol and LDA are each relaxed again in that functional, on its own lattice. Gaps are between the last filled and the first empty level on four k-points that include Γ, after a search for lower electronic states, and HSE06's are on the r²SCAN+rVV10 structures. Optical permittivities and Born charges are by perturbation theory, on k-points that our DFT code refines. The ions' harmonic response, the stiffness and the Berry phases are by finite differences on the k-point (¼, ¼, ¼).", "definitions": "Permittivities are relative and at fixed strain, stiffnesses are at fixed field, and piezoelectric constants are the proper ones. All are those of one domain, with no part from moving walls, hopping defects or a change of phase. Axes 1, 2 and 3 are x, y and z, which lie along or near each cell's a, b and c. In the polar phase a is the long axis, and c points along the polarisation as counted from the fluorite structure. The tetragonal phase has a cell like the fluorite's, and its fourfold axis is that of its largest shift, which is usually a. d33f is along the normal of the film, with the plane across it clamped. A mean is a third of the trace. Stiffnesses are the slopes of the stress in the strained state, and C13 is that of σ3. The effective polar frequency is that at which one vibration with all the Born charges' strength would give the ions' part of the permittivity. The shifts are means along axis 3, for a field or a strain along it, and linearity is tested only there. Coordinations are Hoppe's effective ones.", "known_errors": ["Mean errors of r²SCAN+rVV10 against measurements at room temperature, with marks that were set beforehand: monoclinic and polar fluorites' static permittivity, 17% on 4 values (mark 25%); bulk yttria-stabilised zirconia's static permittivity, 21% on 4 values (mark 20%) and 44% on 1 change with doping, which misses; doped tetragonal and cubic films' static permittivity, 41% on 6 values (mark 25%), which misses; yttria-stabilised zirconia's optical permittivity, 9% on 1 value (mark 10%).", "For HfO2 and its alloys alone, the sizes were off by these amounts: static permittivity −31 to +145% (8 values).", "For ZrO2 and its alloys alone, the sizes were off by these amounts: static permittivity −11 to +27% (6 values); optical permittivity +9% (1 value).", "Laboratories differ by up to about half on these permittivities. Stiffnesses, piezoelectric constants, strained films and uncompensated vacancies weren't checked against measurements.", "Against denser k-meshes, in one or two doped cells, the semilocal permittivities, stiffnesses and e33 moved by 0.2% at most, and the shears' e by under 2%, but the one k-point splits tetragonal HfO2's two equal principal values by up to 6%.", "In 16 polar cells VASP, along our DFT code's patterns of shifts, differed on average by 2.9% in the ions' part of ε33, 3.7% in e33 and 0.6% in C33.", "In 3 doped hafnias, the standard deviation between two or three quasi-random arrangements was 0 to 2% in the monoclinic phase's mean static permittivity, 1 to 5% in the polar one's, 18 to 39% in the tetragonal one's and 7 to 43% in e33.", "In 5 doped zirconias, the standard deviation between two or three quasi-random arrangements was 0 to 1% in the monoclinic phase's mean static permittivity, 1 to 10% in the polar one's, 2 to 7% in the tetragonal one's and 3 to 32% in e33."], "phases": {"polar orthorhombic (Pca2₁)": {"mean_static_permittivity": {"r²SCAN+rVV10": 24.3, "r²SCAN": 25.1, "PBEsol": 25.6, "LDA": 24.3}, "static_permittivity_normal_to_the_film": {"r²SCAN+rVV10": 26.2, "r²SCAN": 27.2, "PBEsol": 27.6, "LDA": 25.8}, "static_permittivity_11_22_33": {"r²SCAN+rVV10": [19.8, 23.9, 29.3], "r²SCAN": [20.3, 24.8, 30.1], "PBEsol": [20.9, 25.8, 30.2], "LDA": [19.7, 24.1, 29.2]}, "mean_optical_permittivity": {"r²SCAN+rVV10": 4.99, "r²SCAN": 4.96, "PBEsol": 5.44, "LDA": 5.42}, "e33_C_per_m2": {"r²SCAN+rVV10": -2.65, "r²SCAN": -2.31, "PBEsol": -2.52, "LDA": -3.04}, "e31_C_per_m2": {"r²SCAN+rVV10": -1.03, "r²SCAN": -1.16, "PBEsol": -0.9, "LDA": -0.67}, "e32_C_per_m2": {"r²SCAN+rVV10": -2.29, "r²SCAN": -2.22, "PBEsol": -2.16, "LDA": -2.23}, "e15_C_per_m2": {"r²SCAN+rVV10": -0.15, "r²SCAN": -0.18, "PBEsol": -0.15, "LDA": -0.08}, "e24_C_per_m2": {"r²SCAN+rVV10": 0.77, "r²SCAN": 0.8, "PBEsol": 0.83, "LDA": 0.84}, "d33f_pm_per_V": {"r²SCAN+rVV10": -5.15, "r²SCAN": -5.77, "PBEsol": -5.24, "LDA": -4.9}, "C11_C22_C33_GPa": {"r²SCAN+rVV10": [421, 394, 364], "r²SCAN": [406, 396, 379], "PBEsol": [406, 382, 356], "LDA": [435, 398, 354]}, "C23_C13_C12_GPa": {"r²SCAN+rVV10": [131, 138, 181], "r²SCAN": [133, 133, 171], "PBEsol": [131, 139, 178], "LDA": [135, 155, 198]}, "C44_C55_C66_GPa": {"r²SCAN+rVV10": [84, 90, 123], "r²SCAN": [82, 83, 118], "PBEsol": [78, 83, 116], "LDA": [82, 91, 124]}, "gap_eV": {"r²SCAN+rVV10": 4.04, "r²SCAN": 4.1, "PBEsol": 3.62, "LDA": 3.59, "HSE06": 5.19}, "lattice_constants_A": {"r²SCAN+rVV10": [5.194, 5.017, 5.046], "r²SCAN": [5.209, 5.029, 5.062], "PBEsol": [5.182, 5.009, 5.036], "LDA": [5.139, 4.974, 4.995]}, "what_explains_them_in_r²SCAN+rVV10": {"angles_deg": [87.6, 87.8, 87.8], "volume_per_cation_site_A3": 32.8, "density_g_per_cm3": 6.107, "by_element": {"Mg": {"coordination": 5.5, "bond_A": 2.072, "bader_charge_e": 1.77, "mean_born_charge_e": 2.27, "shift_against_O_pm_per_MV_per_cm": 1.35, "shift_against_O_pm_per_percent_of_strain": -2.26}, "Zr": {"coordination": 6.7, "bond_A": 2.122, "bader_charge_e": 2.68, "mean_born_charge_e": 5.34, "shift_against_O_pm_per_MV_per_cm": 1.02, "shift_against_O_pm_per_percent_of_strain": -1.7}, "O": {"coordination": 3.4, "bond_A": 2.121, "bader_charge_e": -1.35, "mean_born_charge_e": -2.66}}, "mean_stress_in_the_plane_GPa": -11.9, "anions'_mean_polar_shift_A": 0.291, "vacancies'_and_guest_anions'_sites": [{"what": "anion vacancy", "bonded_sites": ["Mg", "Zr", "Zr"], "nearest_dopant_A": 2.1}], "effective_polar_frequency_per_cm": 313, "ions'_part_of_the_permittivity_33": {"linear": 24.4, "between fields of ±1 MV/cm": 24.4}, "with_the_ions_clamped": {"e33_C_per_m2": 0.62, "C33_GPa": 447}, "ions'_part_of_e33_C_per_m2": {"linear": -3.26, "between strains of ±0.5%": -3.28}}, "second_code": {"method": "VASP 6.6.1, in r²SCAN+rVV10 at 600 eV on a shifted 2×2×2 k-mesh, from its own forces, stresses and Berry phases at our DFT code's structure, with the ions free only along our DFT code's patterns of shifts", "ions'_part_of_the_permittivity_33": {"our DFT code": 24.39, "VASP": 24.48}, "e33_C_per_m2": {"our DFT code": -2.65, "VASP": -2.71}, "C33_GPa": {"our DFT code": 364, "VASP": 363}}}, "tetragonal (P4₂/nmc)": {"not_found": "It distorted past our own limits for counting it as that phase. It ended 0.29 Å rms from the pure tetragonal phase, with 0 atoms over 0.7 Å from its sites, and 33% of the way to the monoclinic phase."}, "monoclinic (P2₁/c)": {"not_found": "It relaxed to a structure nearer to the tetragonal phase. It ended 0.35 Å rms from the pure tetragonal phase, with 2 atoms over 0.7 Å from its sites, and 42% of the way to the monoclinic phase."}}, "changes": {"from": "ZrO2 with Mg on 3.12% of the cation sites and compensating vacancies on 1.56% of the O sites, as a (111) film at 0% biaxial strain", "the polar phase's static permittivity normal to the film": {"r²SCAN+rVV10": 0.8, "r²SCAN": 1.1, "PBEsol": 0.9, "LDA": 0.7, "methods_agree_on_the_sign": "yes"}, "the polar phase's e33, in C/m²": {"r²SCAN+rVV10": -1.15, "r²SCAN": -0.97, "PBEsol": -1.11, "LDA": -1.41, "methods_agree_on_the_sign": "yes"}, "the polar phase's d33 with its plane clamped, in pm/V": {"r²SCAN+rVV10": -3.13, "r²SCAN": -3.39, "PBEsol": -3.36, "LDA": -3.49, "methods_agree_on_the_sign": "yes"}}, "r²SCAN+rVV10_structure_of_the_polar_phase": {"cell_A": [[10.384, 0.218, 0.207], [0.177, 10.031, 0.207], [0.177, 0.218, 10.089]], "fractional_positions": {"Mg": "0.9703 0.9673 0.9829", "Zr": "0.9842 0.9945 0.5016; 0.0147 0.7584 0.7535; 0.0140 0.7612 0.2508; 0.9882 0.4889 0.9987; 0.9843 0.4968 0.5037; 0.0139 0.2520 0.7506; 0.0137 0.2662 0.2697; 0.7654 0.9871 0.7487; 0.7711 0.9903 0.2421; 0.7335 0.7589 0.0032; 0.7341 0.7623 0.4994; 0.7658 0.4874 0.7522; 0.7647 0.4909 0.2474; 0.7380 0.2517 0.0026; 0.7321 0.2595 0.5005; 0.4827 0.9921 0.0008; 0.4833 0.9931 0.5000; 0.5157 0.7591 0.7519; 0.5165 0.7614 0.2545; 0.4918 0.4978 0.9969; 0.4863 0.4956 0.4979; 0.5189 0.2579 0.7505; 0.5178 0.2577 0.2518; 0.2588 0.9867 0.7549; 0.2600 0.9874 0.2509; 0.2286 0.7636 0.0035; 0.2328 0.7615 0.5015; 0.2636 0.4931 0.7458; 0.2660 0.4929 0.2448; 0.2516 0.2648 0.9902; 0.2375 0.2616 0.4995", "O": "0.8643 0.8467 0.8718; 0.8813 0.8503 0.6220; 0.8697 0.8593 0.3749; 0.8738 0.8387 0.1252; 0.9357 0.5814 0.8140; 0.8134 0.5893 0.5700; 0.9327 0.5880 0.3169; 0.8146 0.5803 0.0625; 0.8724 0.3482 0.8779; 0.8807 0.3521 0.6256; 0.8679 0.3592 0.3804; 0.8907 0.3466 0.1274; 0.9337 0.0797 0.7979; 0.8109 0.0856 0.5623; 0.9380 0.0899 0.3139; 0.8373 0.0892 0.0664; 0.6147 0.8936 0.8746; 0.6308 0.8952 0.6245; 0.6183 0.8964 0.3728; 0.6302 0.8978 0.1245; 0.6821 0.6568 0.8214; 0.5623 0.6640 0.5637; 0.6854 0.6606 0.3184; 0.5639 0.6618 0.0714; 0.6202 0.3904 0.8732; 0.6325 0.3963 0.6239; 0.6173 0.3940 0.3722; 0.6379 0.3922 0.1232; 0.6844 0.1574 0.8205; 0.5627 0.1608 0.5673; 0.6885 0.1620 0.3152; 0.5663 0.1567 0.0686; 0.3676 0.8550 0.8780; 0.3792 0.8535 0.6267; 0.3690 0.8558 0.3779; 0.3798 0.8533 0.1263; 0.4345 0.5876 0.8110; 0.3141 0.5878 0.5640; 0.4330 0.5878 0.3119; 0.3148 0.5857 0.0617; 0.3749 0.3605 0.8706; 0.3836 0.3533 0.6220; 0.3689 0.3567 0.3717; 0.3898 0.3552 0.1198; 0.4256 0.0940 0.8225; 0.3127 0.0900 0.5744; 0.4312 0.0888 0.3175; 0.3050 0.0891 0.0707; 0.1147 0.8887 0.8748; 0.1304 0.8966 0.6259; 0.1163 0.8937 0.3762; 0.1270 0.8991 0.1259; 0.1848 0.6599 0.8198; 0.0651 0.6611 0.5688; 0.1871 0.6631 0.3167; 0.0674 0.6509 0.0734; 0.1226 0.3919 0.8733; 0.1333 0.3930 0.6252; 0.1190 0.4006 0.3744; 0.1344 0.3685 0.1230; 0.1752 0.1539 0.8379; 0.0630 0.1657 0.5603; 0.1840 0.1617 0.3174"}}, "run_times": ["one phase's search with PET-MAD, and its r²SCAN+rVV10 relaxations in our DFT code, 3 runs (95 atoms): 528 to 604 s each on 4 vCPUs (AMD EPYC).", "one phase's search with PET-MAD, and its r²SCAN+rVV10 relaxations in our DFT code, 3 runs (95 atoms): 597 to 859 s each on 8 vCPUs (AMD EPYC).", "one phase's r²SCAN+rVV10 relaxations in our DFT code as a clamped film, with starts and steps from PET-MAD, 3 runs (95 atoms): 306 to 767 s each on 8 vCPUs (Intel Xeon).", "r²SCAN+rVV10 relaxations and responses to fields and strains, for 2 phases, in our DFT code (95 atoms): 2,131 s on 16 vCPUs (Intel Xeon 6975P-C).", "the phases relaxed again in r²SCAN, in our DFT code, with steps from PET-MAD (95 atoms): 259 s on 8 vCPUs (AMD EPYC).", "r²SCAN relaxations and responses to fields and strains, for 2 phases, in our DFT code (95 atoms): 1,504 s on 16 vCPUs (Intel Xeon).", "the phases relaxed again in PBEsol, in our DFT code, with steps from PET-MAD (95 atoms): 100 s on 8 vCPUs (AMD EPYC).", "PBEsol relaxations and responses to fields and strains, for 2 phases, in our DFT code (95 atoms): 1,414 s on 16 vCPUs (AMD EPYC 9755).", "the phases relaxed again in LDA, in our DFT code, with steps from PET-MAD (95 atoms): 133 s on 8 vCPUs (AMD EPYC).", "LDA relaxations and responses to fields and strains, for 2 phases, in our DFT code (95 atoms): 1,776 s on 16 vCPUs (Intel Xeon).", "HSE06 single points in our DFT code, with a search for lower electronic states (95 atoms): 18 s on one H100."]}